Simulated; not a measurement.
{"fragment": "CH3NCH2", "formula": "C2H5N", "face": "NiAl(110)", "about": "Part of a network of reactions for the thermal atomic layer deposition of NiAl on itself. The slab was cut from the crystal at rev-vdW-DF2's lattice (a = 2.881 Å), and is 6.2 Å thick, with its lowest 50% of atoms held and Al and Ni outermost. In rev-vdW-DF2 it had the lowest surface energy of 8 endings of 5 low-index faces that aren't polar, each in its smallest cell, at chemical potentials midway between those of the film's equilibria with its two neighbouring solids. In rev-vdW-DF2's tests of this slab with Cl, CO and an adatom, a finer k-mesh than the energies' moved an energy of adsorption by up to 0.02 eV (1.2%), a wider cell (where the site was the same) by 0.01 eV (1.1%), and more held layers by 0.04 eV (2.9%), where the percentages are of those energies' mean size.", "method": "Plane-wave PAW DFT. rev-vdW-DF2 made the structures and vibrations, from starts that learned potentials proposed, and r²SCAN+rVV10, optB88-vdW and RPBE are single points on those structures. optB88-vdW is close kin to rev-vdW-DF2, so their agreement shows little, and RPBE has no dispersion, so it binds large fragments too weakly. A star marks what is adsorbed. Each fragment is alone in its cell on a clean face, where a film that grows is crowded and rough. Energies are electronic, with no zero-point energy unless they say so. The slab is Al32Ni32, with its lowest 32 atoms held, in a cell of 0.94 nm² by 22.5 Å, with a dipole correction. Its k-mesh is 2×2 shifted for structures and 3×3 for energies, which are extrapolated from a Gaussian smearing of 0.2 eV. Each energy had a search for lower electronic states. rev-vdW-DF2's also tested for a magnet, and the other methods have spin only where it found one. Free molecules and solids were relaxed in rev-vdW-DF2 too, in cells and meshes of their own, and each method has one cutoff for them and the slab. Atoms count as bonded within 1.22 times the sum of their covalent radii plus 0.1 Å, and hollows of different stacking aren't told apart. Wavenumbers are with the slab held still, so by the reduced mass the stretch of a bond to one of its atoms is too low, by up to about half where that atom is much the lighter.", "search": "The learned potential PET-MAD relaxed 112 starts, which were made by docking it at random sites. It then tried 64 changes to the lowest. Another learned potential relaxed 144 more starts. DFT relaxed 5 of the proposed structures.", "known_errors": ["Against 9 binding energies of H, O and small molecules on Ru, Rh and Ir, derived from measurements, the mean absolute error was 0.33 eV (29% of the mean size) in rev-vdW-DF2, 0.49 (43%) in r²SCAN+rVV10, 0.33 (29%) in optB88-vdW and 0.29 (25%) in RPBE. In rev-vdW-DF2, all of them were too strong. RPBE's error is mostly that of NH₃ and two alkanes, which it binds too weakly or not at all. In rev-vdW-DF2, 7 differences between them of over 0.2 eV (0.61 on average) were 25% off, and 100% had the right sign. So rev-vdW-DF2 missed our pass mark (0.2 eV and 25%, with differences under 50% off and 85% right in sign). Trends between faces are barely tested. No measured case had a halogen, a precursor or a large ligand, or was on Mo or a compound.", "A random 75 early fragments were searched again, about three times as hard and from another seed. In rev-vdW-DF2 that found a state over 0.1 eV lower (3% of a mean formation energy) in 6 of them, by at most 0.8 eV. The larger ones among them had had about 50 to 65 starts on PET-MAD, where later ones have 112."], "adsorption_energy_eV": {"reaction": "CH3NCH2(g) → CH3NCH2*", "rev-vdW-DF2": -1.15, "r²SCAN+rVV10": -1.3, "optB88-vdW": -1.18, "RPBE": -0.16, "range": "1.14 eV, 120% of their mean size (0.15 eV without RPBE)", "signs": "agree"}, "formation_energy_eV": {"reaction": "2 CH4(g) + NH3(g) → CH3NCH2* + 3 H2(g)", "rev-vdW-DF2": 1.96, "r²SCAN+rVV10": 2.19, "optB88-vdW": 1.87, "RPBE": 3.16, "range": "1.29 eV, 56% of their mean size (0.32 eV without RPBE)", "signs": "agree"}, "desorption": {"about": "Whole, by detailed balance with an ideal gas, assuming that every collision sticks with no barrier, on 15 sites a nm². It may react sooner. The adsorbate's atoms vibrate harmonically on a rigid slab, with imaginary modes and those under 50 cm⁻¹ raised to that, which understates the entropy of what is loosely bound.", "°C": [200, 300, 400], "rev-vdW-DF2_zero_point_change_on_adsorbing_eV": 0.05, "free_energy_of_adsorption_at_10_Pa_eV": {"rev-vdW-DF2": [0.22, 0.49, 0.76], "r²SCAN+rVV10": [0.06, 0.34, 0.61], "optB88-vdW": [0.18, 0.46, 0.73]}, "log10_rate_constant_per_s": {"rev-vdW-DF2": [6.4, 8.4, 9.7], "r²SCAN+rVV10": [4.7, 7.0, 8.6], "optB88-vdW": [6.0, 8.1, 9.5], "range": [1.7, 1.4, 1.1]}, "unbound_at_this_structure_or_too_weakly_bound_for_a_rate_in": ["RPBE"]}, "in_rev-vdW-DF2": {"bonded": "C to 1 Ni; N to 2 Al", "bonds_to_the_slab_Å": {"C1–Ni(s)": [1.98], "N4–Al(s)": [2.01, 2.01]}, "own_bonds_Å": {"C1–H2": 1.1, "C1–H3": 1.1, "C1–N4": 1.48, "N4–C5": 1.48, "C5–H6": 1.1, "C5–H7": 1.1, "C5–H8": 1.1}, "bader_charge_e": -1.1, "bader_charges_e": {"C1": 0.09, "H2": -0.01, "H3": -0.01, "N4": -1.5, "C5": 0.3, "H6": 0.01, "H7": 0.01, "H8": 0.01}, "work_function_eV": {"clean": 4.89, "with_it": 4.38}, "d_band_centre_of_the_bonded_atoms_when_clean_eV": -1.53, "largest_move_of_a_slab_atom_Å": 0.31, "wavenumbers_cm-1": "135 154 170 212 250 361 375 553 667 855 1039 1054 1084 1152 1159 1380 1420 1426 1444 2896 2901 2947 2969 2981", "poses_and_their_eV_above_it_on_the_structures_mesh": [["C to 1 Ni; N to 2 Al", 0.0], ["C to 1 Al; N to 1 Al and 1 Ni", 0.02], ["C to 1 Al and 1 Ni; N to 1 Al and 1 Ni", 0.04], ["N to 1 Al", 0.17]], "structure_Å": "C1 0.00 0.00 1.76; H2 0.78 0.55 2.31; H3 -0.26 -0.92 2.31; N4 -1.19 0.84 1.52; C5 -1.85 1.31 2.75; H6 -2.19 0.45 3.35; H7 -1.16 1.92 3.36; H8 -2.72 1.93 2.48; Ni(s) 0.52 -0.37 -0.12; Al(s) -0.58 2.12 0.09; Al(s) -2.19 -0.16 0.09"}, "run_times": ["a search for a fragment's poses with the learned potential PET-MAD (72 atoms): 388 s on 16 vCPUs (AMD EPYC).", "relaxations with a learned potential, and not DFT (72 atoms): 24 s on one shared H100.", "rev-vdW-DF2 relaxation of a slab, 6 runs (64 to 72 atoms): 23 to 144 s each on 16 vCPUs (AMD EPYC).", "rev-vdW-DF2 single point on a slab, with a search for lower electronic states, 4 runs (64 to 72 atoms): 11 to 174 s each on 16 vCPUs (AMD EPYC).", "r²SCAN+rVV10 single point on a slab, with a search for lower electronic states, 2 runs (64 to 72 atoms): 71 to 99 s each on 16 vCPUs (AMD EPYC).", "optB88-vdW single point on a slab, with a search for lower electronic states, 2 runs (64 to 72 atoms): 18 to 25 s each on 16 vCPUs (AMD EPYC).", "RPBE single point on a slab, with a search for lower electronic states, 2 runs (64 to 72 atoms): 17 to 26 s each on 16 vCPUs (AMD EPYC).", "rev-vdW-DF2 force constants of an adsorbate by finite differences in the DFT code, 2 runs (72 atoms): 171 to 186 s each on 16 vCPUs (AMD EPYC)."]}